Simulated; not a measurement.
{"fragment": "MoO(OH)I2", "formula": "MoHO2I2", "face": "Mo(110)", "about": "Part of a network of reactions for the thermal atomic layer deposition of Mo on itself. The slab was cut from the crystal at rev-vdW-DF2's lattice (a = 3.149 Å), and is 6.7 Å thick, with its lowest 50% of atoms held. In rev-vdW-DF2's tests of this slab with Cl, CO and an adatom, a finer k-mesh than the energies' moved an energy of adsorption by up to 0.03 eV (1.5%), a wider cell (where the site was the same) by 0.02 eV (0.8%), and more held layers by 0.02 eV (0.9%), where the percentages are of those energies' mean size. ", "method": "Plane-wave PAW DFT. rev-vdW-DF2 made the structures and vibrations, from starts that learned potentials proposed, and r²SCAN+rVV10, optB88-vdW and RPBE are single points on those structures. optB88-vdW is close kin to rev-vdW-DF2, so their agreement shows little, and RPBE has no dispersion, so it binds large fragments too weakly. A star marks what is adsorbed. Each fragment is alone in its cell on a clean face, where a film that grows is crowded and rough. Energies are electronic, with no zero-point energy unless they say so. The slab is Mo64, with its lowest 32 atoms held, in a cell of 1.12 nm² by 22.5 Å, with a dipole correction. Its k-mesh is 2×2 shifted for structures and 3×3 for energies, which are extrapolated from a Gaussian smearing of 0.2 eV. Each energy had a search for lower electronic states. rev-vdW-DF2's also tested for a magnet, and the other methods have spin only where it found one. Free molecules and solids were relaxed in rev-vdW-DF2 too, in cells and meshes of their own, and each method has one cutoff for them and the slab. Atoms count as bonded within 1.22 times the sum of their covalent radii plus 0.1 Å, and hollows of different stacking aren't told apart. Wavenumbers are with the slab held still, so by the reduced mass the stretch of a bond to one of its atoms is too low, by up to about half where that atom is much the lighter.", "search": "The learned potential PET-MAD relaxed 112 starts, which were made by docking it at random sites. It then tried 96 changes to the lowest. Another learned potential relaxed 144 more starts. DFT relaxed 5 of the proposed structures.", "known_errors": ["Against 9 binding energies of H, O and small molecules on Ru, Rh and Ir, derived from measurements, the mean absolute error was 0.33 eV (29% of the mean size) in rev-vdW-DF2, 0.49 (43%) in r²SCAN+rVV10, 0.33 (29%) in optB88-vdW and 0.29 (25%) in RPBE. In rev-vdW-DF2, all of them were too strong. RPBE's error is mostly that of NH₃ and two alkanes, which it binds too weakly or not at all. In rev-vdW-DF2, 7 differences between them of over 0.2 eV (0.61 on average) were 25% off, and 100% had the right sign. So rev-vdW-DF2 missed our pass mark (0.2 eV and 25%, with differences under 50% off and 85% right in sign). Trends between faces are barely tested. No measured case had a halogen, a precursor or a large ligand, or was on Mo or a compound.", "In all 26 whole reactions that were checked against tabulated enthalpies (of metal halides, carbonyls and RuO₄), all four methods put the way from the gaseous precursor to the film too far uphill, by a mean 1.6 to 1.9 eV a molecule (47% to 57% of the mean size). Their spread doesn't show this error, and how it's shared among the steps is unknown.", "A random 75 early fragments were searched again, about three times as hard and from another seed. In rev-vdW-DF2 that found a state over 0.1 eV lower (3% of a mean formation energy) in 6 of them, by at most 0.8 eV. The larger ones among them had had about 50 to 65 starts on PET-MAD, where later ones have 112."], "first_starts_that_became_something_else_on_PET-MAD": {"MoO(OH)* + 2 I*": 49, "MoO(OH)I* + I*": 14, "Mo(OH)I* + I* + O*": 6, "Mo(OH)I2* + O*": 1, "others": 1}, "formation_energy_eV": {"reaction": "Mo(solid) + 2 HI(g) + 2 H2O(g) → MoO(OH)I2* + 2.5 H2(g)", "rev-vdW-DF2": -6.49, "r²SCAN+rVV10": -7.03, "optB88-vdW": -6.7, "RPBE": -4.36, "range": "2.67 eV, 43% of their mean size (0.54 eV without RPBE)", "signs": "agree"}, "in_rev-vdW-DF2": {"bonded": "Mo to 3 Mo; I to 3 Mo (×2); O to 2 Mo; O to 3 Mo", "bonds_to_the_slab_Å": {"Mo1–Mo(s)": [2.37, 2.46, 2.68], "I2–Mo(s)": [2.83, 2.9, 3.06], "I3–Mo(s)": [2.82, 2.91, 2.98], "O4–Mo(s)": [2.23, 2.25], "O6–Mo(s)": [2.06, 2.14, 2.18]}, "own_bonds_Å": {"Mo1–I2": 3.21, "Mo1–I3": 3.18, "Mo1–O4": 2.15, "O4–H5": 0.98, "Mo1–O6": 2.33}, "bader_charge_e": -1.99, "bader_charges_e": {"Mo1": 0.58, "I2": -0.4, "I3": -0.4, "O4": -1.21, "H5": 0.57, "O6": -1.13}, "work_function_eV": {"clean": 4.84, "with_it": 4.04}, "d_band_centre_of_the_bonded_atoms_when_clean_eV": -0.21, "largest_move_of_a_slab_atom_Å": 0.17, "wavenumbers_cm-1": "45 56 63 65 100 109 110 141 223 229 295 328 366 421 436 542 755 3599", "poses_and_their_eV_above_it_on_the_structures_mesh": [["Mo to 3 Mo; I to 3 Mo (×2); O to 2 Mo; O to 3 Mo", 0.0], ["Mo to 3 Mo; I to 3 Mo (×2); O to 2 Mo; O to 3 Mo", 0.16], ["Mo to 4 Mo; I to 2 Mo; I to 4 Mo; O to 1 Mo; O to 3 Mo", 0.23], ["Mo to 4 Mo; I to 3 Mo (×2); O to 2 Mo (×2)", 0.44], ["Mo to 3 Mo; I to 3 Mo (×2); O to 2 Mo (×2)", 0.57]], "structure_Å": "Mo1 0.00 0.00 1.84; I2 -3.11 -0.56 2.44; I3 2.81 1.39 2.39; O4 0.88 -1.97 1.87; H5 0.81 -2.68 2.53; O6 -1.00 2.05 1.37; Mo(s) -1.57 0.49 0.02; Mo(s) -0.52 -2.01 0.14; Mo(s) 1.36 0.48 -0.05; Mo(s) -4.27 0.48 0.08; Mo(s) -3.21 -2.14 0.02; Mo(s) 4.08 0.40 0.07; Mo(s) 3.01 3.06 0.02; Mo(s) 2.24 -2.20 0.10; Mo(s) -2.44 3.05 0.07; Mo(s) 0.30 3.04 0.12"}, "run_times": ["a search for a fragment's poses with the learned potential PET-MAD (70 atoms): 452 s on 16 vCPUs (AMD EPYC).", "relaxations with a learned potential, and not DFT (70 atoms): 29 s on one shared H100.", "rev-vdW-DF2 relaxation of a slab, 6 runs (64 to 70 atoms): 29 to 152 s each on 16 vCPUs (AMD EPYC).", "rev-vdW-DF2 single point on a slab, with a search for lower electronic states, 3 runs (64 to 70 atoms): 19 to 446 s each on 16 vCPUs (AMD EPYC, Intel Xeon).", "r²SCAN+rVV10 single point on a slab, with a search for lower electronic states, 2 runs (64 to 70 atoms): 123 to 210 s each on 16 vCPUs (AMD EPYC).", "optB88-vdW single point on a slab, with a search for lower electronic states, 2 runs (64 to 70 atoms): 37 to 77 s each on 16 vCPUs (AMD EPYC).", "RPBE single point on a slab, with a search for lower electronic states, 2 runs (64 to 70 atoms): 32 to 59 s each on 16 vCPUs (AMD EPYC).", "rev-vdW-DF2 force constants of an adsorbate by finite differences in the DFT code (70 atoms): 670 s on 16 vCPUs (AMD EPYC)."]}